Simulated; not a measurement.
{"film": "amorphous In–Ga oxide (In:Ga = 3:1)", "defect": "one H in an oxygen vacancy", "method": "Plane-wave PAW DFT in VASP 6.6.1, with the potentials In_d, Ga_d_GW, Zn, O and H, at 450 eV, in a periodic amorphous cell of about 72 metal atoms, made self-consistent at the one k-point (¼, ¼, ¼). Each run begins with a rough one in PBEsol, which in a charged cell gives a BRMIX warning, as it starts from neutral atoms. Every run is a single point at a structure that r²SCAN relaxed in our DFT code, in a cell that a learned potential had quenched. A defect's structure is a minimum from a search about one site. It needn't be the lowest there, nor its charge the stable one. The cell has one defect for about 100 O, and a uniform background cancels any charge. Its O are matched to the perfect film's by the least movement, which also names any vacant site, and a distance from the defect is from the nearest of that site and its H. r²SCAN and LAK are meta-GGAs, and HSE06 is a screened hybrid. A quadrupole coupling, as NMR sees it, is C_Q = eQV_zz/h, where V_zz is the largest principal value in size of the electric field gradient at the nucleus, with the atoms at rest and no spin. η is that tensor's asymmetry, from 0 to 1, and near 1 the sign of C_Q means little. Q is 2.85783 for ²H, −25.58 for ¹⁷O, 772 for ¹¹⁵In, 107 for ⁷¹Ga and 122 for ⁶⁷Zn, in mb (Pyykkö, Mol. Phys. 116, 1328, 2018), the last good to 8%. The cores are frozen, so their polarisation is left out. The atoms described are any H, any hydroxyl's O, the nearest metal to any H on metal and, where electrons are trapped, the nearby metal or pair of metals whose spheres gain most s electrons in r²SCAN. Beside an H, those must also match the metals that hold the electrons in our DFT code. If that leaves no O or no metal, the most changed one is added, which is that within 4 Å whose 1s level the defect moves most, up or down. In, Ga and Zn count as bonded to O within 2.65, 2.35 and 2.5 Å, and to H within 2.45, 2.2 and 2.25, and H to O within 1.3.", "film's_making": "The film is modelled by 8 cubic, periodic and stoichiometric cells of 180 atoms, with no surface and no hydrogen of their own. A learned potential cooled each from a melt, at 10 K/ps from 1,900 to 700 K, at no pressure. r²SCAN relaxed the cells to zero pressure, though a cube keeps a shear stress of about 1 GPa, and aged them: it put a vacancy (neutral, and +2) or a proton at each O, or a hydride beside each metal atom, relaxed, undid that and relaxed again, and kept any form that was over 0.04 eV lower with no O–O or metal–metal bond. A wider search can still find lower ones. A sputtered or ALD film isn't made so, and its structure may differ.", "known_errors": "Against PySCF's r²SCAN with all electrons in 11 small molecules, the gradients at In, Ga and Zn were on average 10 to 12% too small with the usual potentials, and 2 to 4% with semicore ones, which free the next s and p shells. With either they were about 4% too small at O, and 3% too large at H. In four cells of amorphous InGaZnO₄, semicore potentials raised In's by 10%, Ga's by 9% and Zn's by 4%. No value here is corrected for that. In five defects' cells with the usual potentials, a cutoff of 600 eV or four k-points moved an element's in r²SCAN by under 1% on average. No larger cell was tried, and no second code has repeated a film.", "lab_check": "Against seven measured couplings of Zn, Ga and O in crystalline oxides and hydroxides, r²SCAN's median miss was 20%, which misses our bar of 15%, LAK's 20% and HSE06's 18%. r²SCAN's were 20 to 26% too small at three Ga, 43% at the one Zn, and up to 17% too large at three O. With semicore potentials, which we tried afterwards, its median miss was 18%. We found none at In or H, or in a film.", "series": "Quadrupole couplings: single H atoms in oxygen vacancies in amorphous In–Ga oxide (In:Ga = 3:1)", "cell": {"name": "cell 2, site 76", "atoms_with_no_defect": "In54 Ga18 O108", "side_Å": 13.36, "film's_density_g/cm³": 6.51}, "charge": "+1", "hydrogen_is": "H on metal", "metals_about_the_vacant_site_in_the_perfect_film": "InGa2", "atoms_within_4_Å_of_the_defect_or_described_below,_by_their_numbers_in_this_cell,_xyz_in_Å": "the vacant site: -0.10 -0.20 -0.20; H 179: 0.00 0.00 0.00; Ga 56: 0.15 -0.67 1.46; In 5: 1.04 1.62 -0.57; Ga 64: -0.78 -1.87 -1.85; O 105: -0.10 -0.41 -2.72; O 162: -2.32 -0.74 -1.39; Ga 55: -2.25 1.12 -1.06; O 170: -0.80 2.05 -1.67; O 176: 1.87 -0.53 1.98; O 151: -0.69 -2.33 1.53; O 100: 0.41 2.50 1.50; O 95: -0.93 0.01 2.83; O 126: 0.43 -3.01 -1.10; O 117: 2.37 0.61 -1.88; O 147: -2.58 1.57 0.70; Ga 71: 0.34 -3.58 0.69; O 133: 2.97 2.25 0.32; In 17: 0.12 1.67 3.55; In 35: 1.55 0.44 -3.77", "nuclei": [{"nucleus": "²H of atom 179", "is": "an H on metal", "neighbours_(and_how_many_O_each_metal_has)": "Ga at 1.62 Å (3 O), In at 2.01 Å (5 O); nearest O at 2.75 and 2.76 Å", "C_Q_MHz": {"r²SCAN": 0.067, "LAK": 0.07, "HSE06": 0.069}, "η": {"r²SCAN": 0.35, "LAK": 0.35, "HSE06": 0.35}}, {"nucleus": "¹⁷O of atom 105", "is": "the most changed O within 4 Å", "neighbours_(and_how_many_O_each_metal_has)": "Ga at 1.84 Å (4 O), In at 2.09 Å (6 O), In at 2.13 Å (5 O)", "from_the_defect_Å": 2.52, "in_the_perfect_film": "Ga at 1.82 Å (5 O), In at 2.06 Å (7 O), In at 2.10 Å (6 O)", "moved_from_there_Å": 0.24, "in_the_perfect_film_in_r²SCAN": {"C_Q_MHz": 4.67, "η": 0.33}, "C_Q_MHz": {"r²SCAN": 4.89, "LAK": 4.62, "HSE06": 5.11}, "η": {"r²SCAN": 0.41, "LAK": 0.42, "HSE06": 0.38}}, {"nucleus": "⁷¹Ga of atom 56", "is": "the nearest metal to an H on metal", "neighbours": "O at 1.80, 1.86 and 1.87 Å; H at 1.62 Å; nearest metal In at 3.01 Å", "from_the_defect_Å": 1.62, "in_the_perfect_film": "O at 1.81, 1.81, 1.87 and 1.88 Å; nearest metal In at 2.98 Å", "moved_from_there_Å": 0.1, "in_the_perfect_film_in_r²SCAN": {"C_Q_MHz": 18.3, "η": 0.24}, "C_Q_MHz": {"r²SCAN": 14.7, "LAK": 14.8, "HSE06": 14.9}, "η": {"r²SCAN": 0.83, "LAK": 0.84, "HSE06": 0.92}}], "other_atoms_within_4_Å": {"columns": "the atom (and its neighbours), its distance from the defect in Å, C_Q in MHz in the perfect film in r²SCAN, the same here in r²SCAN, LAK and HSE06, and η here in r²SCAN", "rows": ["In 5 (5 O and 1 H, was 6 O) 2.01 229 136 134 143 0.52", "Ga 64 (4 O, was 5 O) 2.44 -17.5 -20.0 -20.1 -20.8 0.80", "O 162 (InGa2, was In2Ga2) 2.57 3.83 5.31 4.96 5.51 0.74", "Ga 55 (4 O) 2.66 13.6 -8.7 -8.7 -9.0 0.71", "O 170 (In2Ga) 2.76 3.97 4.71 4.40 4.95 0.32", "O 176 (In2Ga) 2.77 5.37 5.30 4.93 5.53 0.63", "O 151 (InGa2) 2.80 5.27 5.14 4.79 5.36 0.37", "O 100 (In4) 2.94 2.58 2.72 2.52 2.89 0.86", "O 95 (In3Ga) 2.98 3.28 3.23 2.97 3.43 0.25", "O 126 (Ga3) 3.00 7.32 7.13 6.73 7.33 0.36", "O 117 (In3) 3.09 5.97 6.31 5.83 6.63 0.41", "O 147 (In2Ga) 3.10 -4.70 -4.71 -4.42 -4.89 0.57", "Ga 71 (4 O) 3.52 15.2 -13.9 -13.8 -14.6 0.88", "O 133 (In4) 3.74 3.52 3.70 3.55 3.85 0.17", "In 17 (5 O) 3.92 257 257 254 270 0.39", "In 35 (5 O, was 6 O) 3.99 166 204 201 213 0.32"]}, "run_times": ["r²SCAN ground state, with core levels and field gradients, in VASP, 2 runs (180 atoms): 739 to 777 s each on 16 vCPUs (AMD EPYC).", "LAK ground state, with core levels and field gradients, in VASP (180 atoms): 1,044 s on 16 vCPUs (AMD EPYC).", "HSE06 ground state, with core levels and field gradients, in VASP (180 atoms): 3,157 s on 16 vCPUs (AMD EPYC)."]}